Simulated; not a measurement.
{"formula": "SrCr2O4", "space_group": "Pmmn", "property": "magnetic ordering temperature, exchange couplings and magnons", "method": {"name": "r²SCAN linear response, with a classical Monte Carlo", "program": "The DFT code and UppASD 6.0.2"}, "notes": ["These values belong to the calculated collinear order, which may well not be the real one, and another order would have others.", "The spins are turned slightly, with all the electrons free to relax, and the energy is mapped on E = −Σ J e·e over pairs of unit vectors, so a positive J favours parallel spins.", "The response leaves out the U with which the crystal was relaxed.", "The model leaves out anisotropy, which can hold a collinear order against a small gain.", "The Curie–Weiss temperature is much rougher than an ordering temperature, and can have the wrong sign where couplings compete.", "A coupling's neighbours are the number of such pairs that an atom of its first site has, on average.", "With the same couplings, quantum spins S would have mean-field and Curie–Weiss temperatures (S + 1)/S times as large as these classical ones.", "An element's sites are numbered as they come in the structure.", "The remaining notes are on the crystal's structure and ground state.", "In our tests on oxides, the gap in r²SCAN with a U missed measured ones by 0.5 eV on average, and was about as often too wide as too narrow.", "r²SCAN+U can choose the wrong magnetic order, or give one to a crystal that really has none."], "caution": "Some of these results are doubtful; see the notes after them.", "values": {"neel_temperature_K": null, "mean_field_temperature_K": null, "curie_weiss_temperature_K": -243, "model_keeps_the_order": false, "magnon_bandwidth_meV": null, "mean_spins_with_what_they_induce_μB": {"Cr1": 2.92, "Cr2": 2.92}, "chief_couplings": [{"pair": "Cr1–Cr1", "distance_Å": 2.94, "neighbours": 2, "spins": "opposed", "J_meV": -8.1}, {"pair": "Cr1–Cr1", "distance_Å": 5.92, "neighbours": 4, "spins": "opposed", "J_meV": -0.42}, {"pair": "Cr1–Cr2", "distance_Å": 2.94, "neighbours": 1, "spins": "opposed", "J_meV": -17.8}, {"pair": "Cr1–Cr2", "distance_Å": 2.94, "neighbours": 1, "spins": "parallel", "J_meV": -8.6}, {"pair": "Cr1–Cr2", "distance_Å": 2.97, "neighbours": 1, "spins": "opposed", "J_meV": -7.8}, {"pair": "Cr1–Cr2", "distance_Å": 2.97, "neighbours": 1, "spins": "parallel", "J_meV": -3.7}, {"pair": "Cr2–Cr2", "distance_Å": 2.94, "neighbours": 2, "spins": "opposed", "J_meV": -15.3}, {"pair": "Cr2–Cr2", "distance_Å": 5.88, "neighbours": 4, "spins": "half opposed", "J_meV": -0.36}, {"pair": "Cr2–Cr2", "distance_Å": 5.98, "neighbours": 1, "spins": "opposed", "J_meV": -0.24}]}, "structure": {"origin_choice": 2, "cell": {"a": 5.88, "b": 11.648, "c": 5.133}, "sites": [["Sr", "2a", 0.25, 0.25, 0.1387], ["Sr", "2b", 0.25, 0.75, 0.4557], ["Cr", "4c", 0, 0, 0], ["Cr", "4e", 0.25, 0.0068, 0.5036], ["O", "4e", 0.25, 0.0915, 0.8346], ["O", "4e", 0.25, 0.5849, 0.1731], ["O", "8g", 0.003, 0.594, 0.6662]], "relaxed_in": "r²SCAN+U (U = 1 eV on Cr)", "starting_structure": "a measured one from the Crystallography Open Database"}, "ground_state": {"method": "r²SCAN+U", "program": "dft", "energy_above_hull_meV_per_atom": 0, "magnetic_order": "antiferromagnetic"}, "notes_on_the_results": {"notes": ["In this calculation it is an insulator.", "All of one atom's couplings add up to: Cr1 +30.4, Cr2 +45.4 meV. In such a sum each counts as positive where it favours this order. The model fades them out between 7 and 14 Å, and each sum is of the faded ones, though the chief couplings are given whole. Pairs that the crystal's symmetry relates have different couplings in this order, which no Heisenberg model on a rigid lattice would give. One cause may be that the order strains the cell, so that the pairs' lengths differ from those listed by up to 0.02 Å. The couplings are therefore averaged, and then add up to: Cr1 +17.3, Cr2 +32.2 meV. In the model, parallel spins lie 44 meV per spin above this order, with the structure held.", "Cooled in UppASD, the model ends in a spiral or canted state, 4.2 meV per spin below this order. That gain is 25.5% of the cooled state's energy. In that state the Cr1–Cr2 pairs at 2.94 Å that are parallel in this order have a mean cosine of −0.43, and the Cr1–Cr2 pairs at 2.97 Å that are parallel in this order have a mean cosine of −0.43. That is for the averaged couplings. With those that were calculated, a small turn lowers this order's energy.", "In a classical Monte Carlo (UppASD) the cooled state orders at 40 K, against 132 K in mean field. Since that state isn't the collinear order that was calculated, neither of its temperatures is given as a value. Couplings from small turns may not hold so far from the calculated order, so they suggest only that turning some spins would lower it. In one direction its order has next to no stiffness, since its layers or chains are hardly coupled or since couplings cancel, and a lone layer or chain of such spins never quite orders. So the Monte Carlo's figure is only an estimate: the temperature at which the order spreads across the finite sample that was simulated, or across one of its layers. Whether and where the real crystal orders would depend on its anisotropy and on quantum fluctuations, which are left out.", "The response is on a k-mesh of 64 points, with a smearing of 0.05 eV.", "For Cr, Mn, Fe and Ni, r²SCAN's couplings are usually too strong (judging by Alaei et al., arXiv:2504.15764). Classical spins order too low, which partly hides that in the temperature.", "The remaining notes are on the crystal's structure and ground state.", "In its magnetic order, a distortion shifts atoms by up to 0.04 Å, which is averaged out in the structure that is given."]}, "run_times": {"this_property": ["r²SCAN single point (28 atoms, 48 k-points, spin-polarised, light settings): 13 s on 16 vCPUs (AMD EPYC).", "r²SCAN single point with exchange couplings (28 atoms, 64 k-points, spin-polarised): 9.9 min on 16 vCPUs (Intel Xeon).", "UppASD, classical Heisenberg Monte Carlo temperature scan with the model's ground state (8 spins and 1,008 couplings per cell, supercells of some thousands of spins): 5.0 min on 2 vCPUs (AMD EPYC).", "Together these used 2.9 vCPU-hours."]}}